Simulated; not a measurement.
{"formula": "BaCu3V2O8(OH)2", "space_group": "P-1", "property": "Bader charges", "method": {"name": "r²SCAN+U (U = 3 eV on Cu and 1 eV on V), with Bader's analysis of the density", "program": "our DFT code", "known_error": "In our tests on over 100 crystals, our DFT code's and VASP's mean charges of an element differed by 0.01 e in the median, and by about 0.3 e at most, in perchlorates, where our DFT code's match a calculation with all the electrons."}, "notes": ["Sites are numbered by element in the order of the structure's list, and are given only where an element's atoms differ by 0.05 e or more.", "A Bader charge is not an oxidation state: in a salt it's usually smaller, and in an alloy it also counts how the atoms share the space.", "Our own script averages the atoms' charges, and gives any maximum of the density on a bond between two like atoms of a non-metal or metalloid to those atoms.", "The remaining notes are on the crystal's structure and ground state.", "In our tests on ten oxides and oxychlorides of divalent Cu, the gap in r²SCAN with a U missed measured ones by 0.4 eV on average, and was from 1.0 too narrow to 0.4 too wide.", "r²SCAN+U can choose the wrong magnetic order, or give one to a crystal that really has none.", "With a U, an order of the d orbitals can distort a crystal far more than it really does."], "structure": {"cell": {"a": 5.846, "b": 5.953, "c": 7.637, "alpha": 67.76, "beta": 88.39, "gamma": 60.77}, "sites": [["Ba", "1a", 0, 0, 0], ["Cu", "1b", 0, 0, 0.5], ["Cu", "1g", 0, 0.5, 0.5], ["Cu", "1h", 0.5, 0.5, 0.5], ["V", "2i", 0.3911, 0.197, 0.2309], ["O", "2i", 0.2009, 0.5931, 0.623], ["O", "2i", 0.2491, 0.9879, 0.3106], ["O", "2i", 0.2719, 0.013, 0.7051], ["O", "2i", 0.2717, 0.4582, 0.3239], ["O", "2i", 0.3096, 0.3597, 0.9899], ["H", "2i", 0.2424, 0.5026, 0.7684]], "relaxed_in": "r²SCAN+U (U = 3 eV on Cu and 1 eV on V)", "starting_structure": "a measured one from the Crystallography Open Database"}, "values": {"mean_charges_e": {"Ba": 1.69, "Cu": 1.29, "V": 2.27, "O": -1.14, "H": 0.66}, "charges_of_unlike_sites_e": {"O1": -1.21, "O2": -1.14, "O3": -1.11, "O4": -1.16, "O5": -1.08}, "mean_basin_volumes_Å3": {"Ba": 25.0, "Cu": 8.9, "V": 7.5, "O": 14.1, "H": 1.3}}, "ground_state": {"method": "r²SCAN+U", "program": "our DFT code", "energy_above_hull_meV_per_atom": 0, "magnetic_order": "ferrimagnetic"}, "notes_on_the_results": {"notes": ["The remaining notes are on the crystal's structure and ground state.", "The crystal's relaxation began in space group C2/m with 18 atoms in the primitive cell, and didn't keep that symmetry."]}, "run_times": {"this_property": ["Our DFT code, r²SCAN+U single point with Bader charges (18 atoms, 192 k-points, spin-polarised): 54 s on 16 vCPUs (AMD EPYC)."]}}